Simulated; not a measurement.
{"formula": "SrNi4In6", "space_group": "I-42m", "property": "Bader charges", "method": {"name": "r²SCAN, with Bader's analysis of the density", "program": "our DFT code", "known_error": "In our tests on over 100 crystals, our DFT code's and VASP's mean charges of an element differed by 0.01 e in the median, and by about 0.3 e at most, in perchlorates, where our DFT code's match a calculation with all the electrons."}, "notes": ["A Bader charge is not an oxidation state: in a salt it's usually smaller, and in an alloy it also counts how the atoms share the space.", "Our own script averages the atoms' charges, and gives any maximum of the density on a bond between two like atoms of a non-metal or metalloid to those atoms.", "Electrons between the atoms, as in an electride, count as an atom's unless the density has a maximum there."], "values": {"mean_charges_e": {"Sr": 1.29, "Ni": -0.53, "In": 0.14}, "mean_basin_volumes_Å3": {"Sr": 18.5, "Ni": 15.3, "In": 22.8}}, "structure": {"cell": {"a": 6.727, "c": 9.562}, "sites": [["Sr", "2a", 0, 0, 0], ["Ni", "8i", 0.1563, 0.1563, 0.4267], ["In", "4c", 0, 0.5, 0], ["In", "8i", 0.1847, 0.1847, 0.7084]], "relaxed_in": "r²SCAN", "starting_structure": "a calculated one from the Alexandria database"}, "ground_state": {"method": "r²SCAN", "program": "our DFT code", "energy_above_hull_meV_per_atom": 41, "magnetic_order": "none"}, "run_times": {"this_property": ["Our DFT code, r²SCAN single point with Bader charges (11 atoms, 432 k-points): 55 s on 4 vCPUs (AMD EPYC)."]}}